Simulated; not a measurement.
{"formula": "Ba2Au3Ga5", "space_group": "Ibam", "property": "electric field gradients and quadrupole couplings", "method": {"name": "r²SCAN", "program": "dft", "known_error": "These runs use's own PAW data, which differ from the ground state's."}, "notes": ["The gradients are for atoms at rest. Vzz is the tensor's principal value of largest size. A coupling is the size of eQVzz/h, for the isotope's tabulated quadrupole moment Q (Stone, IAEA, INDC(NDS)-0833, 2021). A site's number counts its element's sites in the structure's order.", "Spin–orbit coupling is left out, which can move the gradients at and beside Au. In our tests it moved some heavy elements' by next to nothing, and Bi's in Bi₂Se₃ by over half."], "caution": "Some of these results are doubtful; see the notes after them.", "values": {"sites": {"Ba": {"Vzz_1e21_V_per_m2": 3.63, "asymmetry": 0.23, "isotope": "137Ba", "quadrupole_coupling_size_MHz": 20.7, "highest_NQR_line_MHz": 10.4}, "Au1": {"Vzz_1e21_V_per_m2": 5.58, "asymmetry": 0.47, "Vzz_axis": "along a", "isotope": "197Au", "quadrupole_coupling_size_MHz": 73.8, "highest_NQR_line_MHz": 38.2}, "Au2": {"Vzz_1e21_V_per_m2": -4.09, "asymmetry": 0.89, "Vzz_axis": "at 86° to its shortest bond (to Ga)", "isotope": "197Au", "quadrupole_coupling_size_MHz": 54.2, "highest_NQR_line_MHz": 30.4}, "Ga1": {"Vzz_1e21_V_per_m2": -1.21, "asymmetry": 0.86, "isotope": "69Ga", "quadrupole_coupling_size_MHz": 4.99, "highest_NQR_line_MHz": 2.79}, "Ga2": {"Vzz_1e21_V_per_m2": -5.08, "asymmetry": 0.1, "isotope": "69Ga", "quadrupole_coupling_size_MHz": 21.0, "highest_NQR_line_MHz": 10.5}, "Ga3": {"Vzz_1e21_V_per_m2": 0.86, "asymmetry": 0.7, "isotope": "69Ga", "quadrupole_coupling_size_MHz": 3.56, "highest_NQR_line_MHz": 1.92}}}, "structure": {"cell": {"a": 10.828, "b": 12.939, "c": 6.459}, "sites": [["Ba", "8j", 0.2461, 0.3746, 0], ["Au", "4a", 0, 0, 0.25], ["Au", "8j", 0.1215, 0.6269, 0], ["Ga", "4b", 0.5, 0, 0.25], ["Ga", "8g", 0, 0.2448, 0.25], ["Ga", "8j", 0.1309, 0.1243, 0]], "relaxed_in": "r²SCAN", "starting_structure": "a calculated one from the Open Quantum Materials Database"}, "ground_state": {"method": "r²SCAN", "program": "dft", "energy_above_hull_meV_per_atom": 7, "magnetic_order": "none"}, "notes_on_the_results": {"notes": ["At Au2, a coarser mesh of k-points changes the gradient by 12%.", "By Löwdin's projections in the DFT code, Au1's d orbitals hold 9.61 electrons, and dxy + dx²−y² − (dxz + dyz)/2 − dz² is 0.00, with z along the axis of Vzz; Au2's d orbitals hold 9.56 electrons, and dxy + dx²−y² − (dxz + dyz)/2 − dz² is −0.01, with z along the axis of Vzz. These counts move charge from anions to cations, so they compare only between sites with like neighbours, and to about 0.03 electron. A positive imbalance makes Vzz more positive, but uneven p orbitals, which aren't counted, often outweigh it.", "The gradient at Au1 and Au2 is less sure than the known error says. Those of linear gold(I) were 11 to 38% too small, and those of square-planar gold(III) up to 1.9 mm/s off, most of all where the measured one is near zero.", "At Ba, Ga1, Ga2 and Ga3, a coarser mesh of k-points may change the gradient by up to a quarter, or by 0.04 × 10²¹ V/m² where it is small.", "Where the asymmetry is near 1, Vzz's sign and axis say little."]}, "run_times": {"this_property": ["r²SCAN single point with electric field gradients (20 atoms, 500 k-points): 28 s on 16 vCPUs (Intel Xeon).", "r²SCAN single point with electric field gradients on a coarser k-mesh as a check (20 atoms, 256 k-points): 70 s on 4 vCPUs (Intel Xeon).", "r²SCAN single point (20 atoms, 256 k-points): 39 s on 16 vCPUs (AMD EPYC).", "Together these used 23 vCPU-minutes."]}}